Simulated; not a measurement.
{"formula": "Ti6MoAl", "space_group": "R-3m", "property": "plasma frequency and Fermi velocity", "method": {"name": "r²SCAN", "program": "The DFT code and BoltzTraP2 26.3.1", "known_error": "In our tests on 28 metals, its plasma frequencies missed the measured ones by 13% in the median and were mostly too high, most of all in the magnets Fe and FeSn, at 1.7 and 2.6 times the measured."}, "notes": ["BoltzTraP2 interpolated the bands from 1456 irreducible k-points. The sums over the Fermi surface are at 300 K, without spin–orbit coupling. The plasma frequency is Drude's, unscreened. All electrons are taken to have one mean free path λ, which isn't calculated. Correlations that make electrons heavier are left out.", "These are the figures of the magnetic order that is given, and can change much with that order.", "The remaining notes are on the crystal's structure and ground state.", "r²SCAN can give a metal moments that are too large, or that the real one lacks, and can choose the wrong order."], "structure": {"cell": {"a": 4.583, "c": 22.28}, "sites": [["Ti", "6c", 0, 0, 0.1195], ["Ti", "6c", 0, 0, 0.2466], ["Ti", "6c", 0, 0, 0.369], ["Mo", "3a", 0, 0, 0], ["Al", "3b", 0, 0, 0.5]], "relaxed_in": "r²SCAN", "starting_structure": "a calculated one from the Alexandria database"}, "values": {"plasma_frequency_eV": 1.9, "rms_fermi_velocity_1e5_m_per_s": 1.54, "resistivity_times_mean_free_path_1e-16_ohm_m2": 23.0, "lowest_plasma_frequency_eV": 1.48, "highest_plasma_frequency_eV": 2.08, "resistivity_times_mean_free_path_along_best_axis_1e-16_ohm_m2": 19.7, "resistivity_times_mean_free_path_along_worst_axis_1e-16_ohm_m2": 34.6}, "ground_state": {"method": "r²SCAN", "program": "dft", "energy_above_hull_meV_per_atom": 44, "magnetic_order": "antiferromagnetic"}, "notes_on_the_results": {"notes": ["The plasma frequency is 2.08 eV in the ab plane and 1.48 along c, with a root mean square of 1.90. On their own k-mesh, these sums have 0.98 states per eV and atom at the Fermi level.", "The resistivity times λ is 19.7 × 10⁻¹⁶ Ω m² in the ab plane and 34.6 along c, with a harmonic mean of 23.0."]}, "run_times": {"this_property": ["r²SCAN single point with band energies, 11 runs (16 atoms, 432 k-points, spin-polarised): from 45 s to 3.0 min (both of those: bands at 320 k-points) on 16 vCPUs, summing to 16 min.", "BoltzTraP2, band interpolation and Boltzmann transport, 5 runs (16 atoms, 20 bands): from 6 s (42 irreducible k-points) to 25 s (1,456 irreducible k-points) on 4 vCPUs (AMD EPYC), summing to 52 s.", "Together these used 4.4 vCPU-hours."]}}